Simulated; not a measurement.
{"formula": "Li2GeO3", "space_group": "Cmc2_1", "property": "the elastic constants, and the bulk, shear and Young's moduli", "method": {"name": "small strains, starting from the crystal as relaxed in PBE", "program": "our DFT code", "run_in": "PBE", "as_run": ["Our DFT code strained the relaxed crystal, in PBE."], "in_general": "The cell is strained slightly along each independent direction, its atoms are relaxed, and the elastic constants are read from the stresses, in the ground state's own method and magnetic order. The moduli are Hill's means for a dense polycrystal at 0 K. They say how a perfect crystal gives at first, and nothing of when it yields or breaks. Our DFT code, VASP or ABINIT gives the forces and stresses, and our own scripts fit the constants to them. Outside our DFT code they also relax the atoms, and they correct VASP's stress for its cutoff."}, "notes": ["Our DFT code strained the relaxed crystal, in PBE."], "structure": {"cell": {"a": 9.692, "b": 5.528, "c": 4.931}, "sites": [["Li", "8b", 0.1756, 0.1567, 0], ["Ge", "4a", 0, 0.3215, 0.4876], ["O", "4a", 0, 0.3649, 0.8585], ["O", "8b", 0.1535, 0.1817, 0.3954]], "relaxed_in": "PBE", "starting_structure": "a measured one from the Crystallography Open Database"}, "values": {"bulk_modulus_in_GPa": 67, "shear_modulus_in_GPa": 42, "Young's_modulus_in_GPa": 104}, "notes_on_the_results": {"notes": ["Elastic constants in GPa (atoms relaxed under strains of about 1%, x along a and y in the plane of a and b): C₁₁ = 125, C₁₂ = 40.1, C₁₃ = 41.5, C₂₂ = 114, C₂₃ = 39.6, C₃₃ = 127, C₄₄ = 50.6, C₅₅ = 42.1, C₆₆ = 35.8.", "A polycrystal, by Hill's mean: bulk modulus 67.5 GPa, shear modulus 41.7 GPa, Young's modulus 104 GPa, Poisson's ratio 0.24."]}, "run_times": {"this_calculation": ["Our DFT code, PBE relaxation in a fixed cell for the elastic constants, 7 runs (12 atoms, 144 k-points): from 5 s (1 step) to 1.9 min (6 steps) on 4 vCPUs (Intel Xeon), summing to 4.7 min."]}}